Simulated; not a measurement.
{"formula": "Ga2Te2BrCl", "space_group": "Cm", "property": "spin–orbit splittings at the band edges", "method": {"name": "r²SCAN with spin–orbit coupling", "program": "dft", "known_error": "In our tests on 11 semiconductors with no atom heavier than tellurium, r²SCAN's split-off energies were typically 5% under the measured ones (in Carrier and Wei, arXiv:cond-mat/0403409), while its gaps are usually too narrow, and its spin splittings have had only one test against measurement (Sakano et al., arXiv:1205.3005)."}, "notes": ["The bands, and so the gap, were made self-consistent with spin–orbit coupling, with no atom moved.", "Coordinates of k are in the reciprocal axes of the conventional cell.", "The remaining notes are on the crystal's structure and ground state.", "The gap in r²SCAN+rVV10 is typically 20 to 30% too narrow, by our tests.", "With spin–orbit coupling a gap in r²SCAN+rVV10 is usually too narrow, so it needn't be nearer the real one than the gap without."], "caution": "The crystal's structure or ground state is in some doubt; see the notes after the results.", "values": {"r²SCAN_gap_without_the_coupling_eV": 1.4, "r²SCAN_gap_with_the_coupling_eV": 1.18, "valence_top_at": "Γ", "conduction_bottom_at": "zone-boundary point k = (0, 0, 0.5)", "valence_spin_splitting_meV": 0, "valence_spin_splitting_coefficient_α_eV_Å": 0.14, "conduction_spin_splitting_meV": 0, "conduction_spin_splitting_coefficient_α_eV_Å": "under 0.05"}, "structure": {"cell": {"a": 15, "b": 4.061, "c": 6.244, "beta": 93.28}, "sites": [["Ga", "2a", 0, 0, 0], ["Ga", "2a", 0.3279, 0, 0.0767], ["Te", "2a", 0.4928, 0, 0.2702], ["Te", "2a", 0.835, 0, 0.8069], ["Br", "2a", 0.1099, 0, 0.757], ["Cl", "2a", 0.2244, 0, 0.304]], "relaxed_in": "r²SCAN+rVV10", "starting_structure": "a calculated one from the Open Quantum Materials Database"}, "ground_state": {"method": "r²SCAN+rVV10", "program": "dft", "energy_above_hull_meV_per_atom": 50, "magnetic_order": "none"}, "notes_on_the_results": {"notes": ["Without the coupling, neither edge is a threefold level that lies clear of the other bands, so no split-off energy is given.", "Spins at the valence edge: the band's two branches lie within 1 meV of each other. Near Γ they part by 2αk, with a linear coefficient α of 0.14 eV Å along [0 1 0] and next to nothing across it. The spins keep mostly to one axis, along [1 0 −2]. Their component along it makes up 100% of their squared length, with each direction of k weighted by its splitting squared. But the spin–orbit field that splits the branches keeps less to one axis than the spins do, since they follow it more fully along some axes than along others. The field's share, which is the largest α² over the sum of α² along α's three principal axes, is 97%, and counts as the overall share. Rashba's pattern makes up 51% of the spins' squared length, with the same weights.", "Spins at the conduction edge: the band's two branches lie within 1 meV of each other. Near the zone-boundary point k = (0, 0, 0.5) they have no splitting that is linear in k, or one with a coefficient under 0.05 eV Å. The fit gives about 0.019, which is too small to be resolved here.", "The remaining notes are on the crystal's structure and ground state.", "The crystal's relaxation moved far from the starting structure."]}, "run_times": {"this_property": ["r²SCAN single point, 2 runs (6 atoms): 12 s (48 k-points) and 27 s (200 k-points) on 4 vCPUs (Intel Xeon).", "r²SCAN single point with band energies, 2 runs (6 atoms, 48 k-points): 13 s (bands at 21 k-points) and 26 s (bands at 103 k-points) on 4 vCPUs (Intel Xeon).", "r²SCAN+SOC single point with band energies (6 atoms, 48 k-points, with a search for the band edges over many further k-points): 32 s on 16 vCPUs (Intel Xeon).", "Together these used 14 vCPU-minutes."]}}